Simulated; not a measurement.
{"property": "capture of carriers at a defect's level", "host": "bulk 2H-MoS₂", "formula": "MoS2", "space_group": "P6_3/mmc", "defect": "a vacancy of S", "symbol": "v_S", "level": "(0/-1)", "series": ["Capture at the levels of v_S in bulk 2H-MoS₂", "Capture at the (0/-1) level of v_S in bulk 2H-MoS₂, alone and with a neighbouring defect", "Capture at the (0/-1) level of defects on a site of S in bulk 2H-MoS₂", "Capture at the (0/-1) level of a vacancy on an anion's site, in several hosts"], "method": "Every value is calculated by DFT, and not measured, in our plane-wave PAW DFT code. Each is under its method's name: the screened hybrid HSE06; DD-r²SCAN, which is r²SCAN with a share of 1/ε∞ = 0.084 of unscreened exact exchange; the middle-range hybrid HISS; or plain r²SCAN, whose gap is too narrow. The cell has 120 sites, on the measured lattice (Physical Review B 65, 0921051, 2002), with one mean-value k-point and smooth cutoffs centred on 300 eV (HSE06 and HISS) and 450 eV (DD-r²SCAN and r²SCAN). Each charge's start came from a search of many sites, shapes and spins in r²SCAN and HSE06, on an earlier build. HSE06 relaxed those starts. To find two states that a downhill path joins, one charge's structure is then given the other charge and relaxed. Each method relaxed both states at those spins, and followed each along the line through the minima, with closed shells kept unpolarised. Lower electronic states were searched for at both minima's structures, and not at the other points. The points take a looser SCF tolerance than the default, which moved a test's energy by under 0.2 meV. Where the carrier leaves its orbital on the defect, the difference of the two curves is extended as a straight line. Levels have Kumagai and Oba's correction (Phys. Rev. B 89, 195205), and count from that method's own band edges. The ions beyond the cell are added, as a second vibration that a point charge displaces, to the relaxation energies, Huang–Rhys factors, light, barriers and cross-sections. Cross-sections follow Alkauskas, Yan and Van de Walle (Phys. Rev. B 90, 075202), on each method's anharmonic curves. All take HSE06's electron–phonon coupling with the bands within 26 meV of the edge, uncorrected for the cell's charge, and a point charge's Sommerfeld factor at HSE06's harmonic mean mass. That analysis is by our own code. There is no spin–orbit coupling, dispersion term, vibrational entropy or narrowing of the gap by vibrations.", "lab_check": {"result": "This kind missed most of the marks that were set before it was compared with measurements. Only its levels passed. The figures are HSE06's, mostly for Si, Ge and GaN, and no gate oxide or silicon nitride was checked.", "levels": "Passed in HSE06 and DD-r²SCAN, and missed in the other two. 55 of 57 were found, and missed by 0.13 eV on average (10% of the gap), and by up to 0.67. DD-r²SCAN's missed by 0.13, HISS's by 0.18 and r²SCAN's by 0.28. Differences within a host missed by 0.14 eV, which is 90% of their mean size, though those over 0.2 eV had the right sign in 93% of pairs. The only three in oxides (Ga₂O₃ and ZnO) were all about 0.4 eV too shallow (34 to 71% of their depth). HSE06's gaps of GaN and AlN are 8% too narrow, and the other hybrids' 5 to 16% too wide. Oxides' gaps may be further off.", "relaxation_energies": "Missed. 20 were too large by 0.17 eV on average (53% of the measured mean), as an offset and not a factor, and the other hybrids' were larger still. In GaN about 0.07 eV of that comes from how the measured ones are defined. Changes within a host were good to 28%, and those over 0.1 eV had the right sign in 96% of pairs. Ten phonon energies were 37% too low, largely as they leave out the ions beyond the cell.", "light": "Missed. All 16 energies were too low, by 0.45 eV on average (17%; DD-r²SCAN's missed by 12% and HISS's by 11%) and by up to 1.3 in ZnO, though changes over 0.2 eV within a host all had the right sign. Ten widths in GaN were within 11% on average, but their order was unreliable.", "cross_sections": "Missed badly. 30 of 44 got a value. The 16 that release under three times their relaxation energy were off by a median factor of 10, and by up to 10⁵. The other 14 were off by a median factor of about 6,000, and by up to 10¹⁰ or more, nearly all too low, as were all 7 at attractive centres.", "barriers": "Missed. The cross-sections' own had a value for only 11, which missed by 0.02 eV on average, or as much as their size. Of the 16 classical barriers on the curves, 8 were under 0.1 eV, and the rest were 0.12 to 2.3 eV. So a high barrier or a small cross-section here doesn't show that the real capture is slow."}, "known_error": "A random sample, of 69 levels of 25 defects, was repeated in HSE06 in a cell about twice as large, at one k-point. In gaps over 2 eV the levels moved by 0.3% of the gap on average, the relaxation energies by 1.5% of their mean and the barriers by 5% of theirs. In narrower gaps those were 1.3%, 7% and 27%, the last mostly in a few cases. Cross-sections typically moved under twofold, but at worst by over 10⁵ (in Ge). By the later, fuller set of those repeats, about one in nine distances between the minima, and one in seven Huang–Rhys factors, moved by 10% or more. Searching 26 crossings in all coordinates changed their barriers by about 20% of their mean, and lowered 5 by over 0.1 eV. In a small cell, VASP's HSE06 repeated 172 sums of the two relaxation energies to 0.3% of their mean in the wider gaps, and to 0.5% in the narrower. In one more it ended in another electronic state, and was 55% higher. A barrier that rests on an extended curve is rough. Searching 61 defects again, with three times the random moves, found a lower state at 7 of their 183 stable charges (4%).", "definitions": "Q is the mass-weighted distance along the straight line from the higher charge's minimum (x = 0) to the lower's (x = 1). A charge's relaxation energy is its energy at the other's structure above its own minimum. Its phonon energy is from the cell's curvature along Q about that minimum, and its Huang–Rhys factor counts the phonons in its relaxation. A barrier on the curves is the least classical energy at which the two states meet, with the carrier at its band's edge. Tunnelling or a crossing off the line can make a real activation energy far lower, and a repulsive centre's field adds to it. Marcus's is (released − λ)²/4λ, for the mean relaxation energy λ, where the two are within twofold. A capture is inverted if it releases more than the final charge's relaxation energy. Light's energies are vertical ones, between the level and that band's edge. They're given where they lie in the gap and both charges keep the carrier on the defect, and don't show that it glows. A width is at half height, for a Gaussian. It takes one vibration along the line for all those in the cell, and so is narrower than they would give wherever soft and stiff ones both take part. A cross-section is for direct capture by many phonons alone, into one final structure, and is the coefficient over √(3kT/m), with the density-of-states mass. It leaves out capture through excited or hydrogen-like states, other vibrations, Auger capture and light, so a real one can be far larger. The carrier is taken to be in its band, though many oxides trap holes by themselves. A host's atom between the sites, with an empty site beside it, has sometimes just swung aside by about 1 Å, with its bonds whole. A small v is a vacancy.", "notes_with_values_in_HSE06_unless_they_name_another_method": ["Some of these results are doubtful; see the notes after them."], "band_gap_eV": {"HSE06": 1.34, "DD-r²SCAN": 1.37, "HISS": 1.33, "r²SCAN": 0.99}, "level_above_valence_band_eV": {"HSE06": 0.74, "DD-r²SCAN": 0.75, "HISS": 0.53, "r²SCAN": 0.63}, "distance_between_the_minima_u½Å": {"HSE06": 1.31, "DD-r²SCAN": 1.26, "HISS": 1.7, "r²SCAN": 1.22}, "longest_move_of_an_atom_Å": {"HSE06": 0.07, "DD-r²SCAN": 0.07, "HISS": 0.09, "r²SCAN": 0.07}, "states": [{"charge": 0, "net_spin_μB": 0, "structure_in_HSE06": "A 3-fold site of S is empty.", "relaxation_energy_eV": {"HSE06": 0.09, "DD-r²SCAN": 0.08, "HISS": 0.15, "r²SCAN": 0.08}, "phonon_energy_meV": {"HSE06": 21, "DD-r²SCAN": 21, "HISS": 22, "r²SCAN": 21}, "Huang_Rhys_factor": {"HSE06": 4.2, "DD-r²SCAN": 3.9, "HISS": 7.1, "r²SCAN": 3.6}}, {"charge": -1, "net_spin_μB": 1, "structure_in_HSE06": "A 3-fold site of S is empty.", "relaxation_energy_eV": {"HSE06": 0.09, "DD-r²SCAN": 0.09, "HISS": 0.14, "r²SCAN": 0.08}, "phonon_energy_meV": {"HSE06": 21, "DD-r²SCAN": 21, "HISS": 20, "r²SCAN": 21}, "Huang_Rhys_factor": {"HSE06": 4.4, "DD-r²SCAN": 4.0, "HISS": 7.0, "r²SCAN": 3.7}}], "electron_capture": {"reaction": "v_S(0) + e⁻ → v_S(-1)", "centre": "neutral", "energy_released_eV": {"HSE06": 0.6, "DD-r²SCAN": 0.62, "HISS": 0.8, "r²SCAN": 0.36}, "barrier_rests_on_an_extended_curve_in": "HSE06, DD-r²SCAN, HISS and r²SCAN", "barrier_on_the_curves_eV": {"HSE06": 0.76, "DD-r²SCAN": 0.9, "HISS": 1.15, "r²SCAN": 0.26}, "Marcus's_barrier_eV": {"HSE06": 0.71, "DD-r²SCAN": 0.84, "HISS": 0.74, "r²SCAN": 0.26}, "emitted_light_eV": {"HSE06": 0.51, "DD-r²SCAN": 0.53, "HISS": 0.66, "r²SCAN": 0.28}, "its_width_at_0_K_eV": {"HSE06": 0.11, "DD-r²SCAN": 0.1, "HISS": 0.12, "r²SCAN": 0.1}, "absorbed_light_that_frees_the_carrier_eV": {"HSE06": 0.69, "DD-r²SCAN": 0.7, "HISS": 0.95, "r²SCAN": 0.43}, "doubts_on_the_cross_section": "In HSE06 the capture releases over three times its relaxation energy, where one vibration gives far too little, and other routes usually take over.", "direct_multiphonon_cross_section_at_300_K_cm²": {"HSE06": 1.5e-22, "DD-r²SCAN": 1.3e-23, "HISS": "under 1e-24", "r²SCAN": 4.8e-18}, "in_HSE06": {"coupling_eV_per_u½Å": 0.0086, "coupling_taken_at": "v_S(-1)", "Sommerfeld_factor_at_300_K": 1.0, "coefficient_at_300_K_cm³_per_s": 1.3e-15, "cross_section_cm²": {"150 K": "under 1e-24", "450 K": 4.9e-21}, "its_activation_energy_near_300_K_eV": 0.22}}, "hole_capture": {"reaction": "v_S(-1) + h⁺ → v_S(0)", "centre": "attractive", "energy_released_eV": {"HSE06": 0.74, "DD-r²SCAN": 0.75, "HISS": 0.53, "r²SCAN": 0.63}, "barrier_rests_on_an_extended_curve_in": "HSE06", "barrier_on_the_curves_eV": {"HSE06": 1.57, "DD-r²SCAN": 2.26, "HISS": 0.18, "r²SCAN": 1.93}, "Marcus's_barrier_eV": {"HSE06": 1.15, "DD-r²SCAN": 1.3, "HISS": 0.25, "r²SCAN": 1.01}, "emitted_light_eV": {"HSE06": 0.65, "DD-r²SCAN": 0.66, "HISS": 0.37, "r²SCAN": 0.56}, "its_width_at_0_K_eV": {"HSE06": 0.1, "DD-r²SCAN": 0.1, "HISS": 0.14, "r²SCAN": 0.09}, "absorbed_light_that_frees_the_carrier_eV": {"HSE06": 0.83, "DD-r²SCAN": 0.83, "HISS": 0.66, "r²SCAN": 0.71}, "doubts_on_the_cross_section": "In HSE06 the capture releases over three times its relaxation energy, where one vibration gives far too little, and other routes usually take over. The coupling is that of one of several orbitals of nearly the same energy, so the carrier's own may differ. An attractive centre often captures much faster through its hydrogen-like states.", "direct_multiphonon_cross_section_at_300_K_cm²": {"HSE06": "under 1e-24", "DD-r²SCAN": "under 1e-24", "HISS": 1.8e-17, "r²SCAN": "under 1e-24"}, "in_HSE06": {"coupling_eV_per_u½Å": 0.0034, "coupling_taken_at": "v_S(0)", "Sommerfeld_factor_at_300_K": 11.0}}, "agreement_between_methods": {"the_level_lies": {"in the gap's upper half": "HSE06, DD-r²SCAN and r²SCAN", "in the gap's lower half": "HISS"}, "the_lower_barrier_on_the_curves_is": {"the electron's": "HSE06, DD-r²SCAN and r²SCAN", "the hole's": "HISS"}, "the_electron's_capture_is": {"inverted": "HSE06, DD-r²SCAN, HISS and r²SCAN"}, "the_hole's_capture_is": {"inverted": "HSE06, DD-r²SCAN, HISS and r²SCAN"}, "range_of_λ_among_the_hybrids_as_percent_of_its_mean": 57}, "atoms_in_HSE06": {"orbital_that_takes_the_carrier": "By Löwdin's projections at x = 0.5 and one k-point, which can make like atoms differ, it has 33% on Mo3 (mostly d) and 32% on Mo1 (mostly d), and 4% on the half of the atoms that is furthest from the defect.", "bonds_and_near_distances_that_change_most_Å_from_0_to_-1": ["Mo3–Mo1 3.077 → 3.205", "Mo1–S7 2.373 → 2.354", "Mo3–S9 2.373 → 2.354", "Mo3–S10 2.373 → 2.388", "Mo1–S8 2.373 → 2.388", "Mo3–S6 2.379 → 2.393", "Mo1–S2 2.378 → 2.391"], "shortest_distances_between_a_vacancy's_neighbours_Å": ["Mo–Mo 3.08 → 3.09 (3.17 in the perfect crystal)", "Mo–Mo 3.08 → 3.10 (3.17 in the perfect crystal)", "Mo–Mo 3.08 → 3.21 (3.17 in the perfect crystal)"], "columns": "atom | place at x = 0, in Å from the defect's middle | move to x = 1, in Å | moments at x = 0 and 1, in μB | Bader charges likewise", "nearest_atoms": ["Mo1 | 0.00 -1.77 -1.59 | 0.04 -0.05 -0.03 | 0.00 0.62 | 1.15 1.14", "Mo2 | 1.54 0.89 -1.59 | -0.01 -0.01 0.01 | 0.00 -0.33 | 1.15 1.13", "Mo3 | -1.54 0.89 -1.59 | -0.03 0.06 -0.04 | 0.00 0.63 | 1.15 1.14", "S1 | 1.55 -2.67 -0.03 | 0.02 -0.01 0.01 | 0.00 0.02 | -0.68 -0.69", "S2 | -1.55 -2.67 -0.03 | 0.02 -0.01 -0.01 | 0.00 0.02 | -0.68 -0.70", "S3 | 1.54 2.68 -0.02 | -0.01 0.00 0.00 | 0.00 0.00 | -0.68 -0.70", "S4 | 3.09 0.00 -0.03 | -0.01 -0.01 0.01 | 0.00 0.00 | -0.68 -0.70", "S5 | -1.54 2.68 -0.02 | -0.01 0.02 0.00 | 0.00 0.02 | -0.68 -0.69", "S6 | -3.10 0.00 -0.03 | 0.00 0.02 -0.01 | 0.00 0.02 | -0.68 -0.71", "S7 | 1.55 -2.74 -3.10 | 0.04 -0.02 -0.02 | 0.00 0.01 | -0.64 -0.67", "S8 | -1.56 -2.74 -3.10 | -0.03 -0.01 0.00 | 0.00 0.02 | -0.64 -0.67", "S9 | -1.60 2.72 -3.10 | 0.00 0.05 -0.02 | 0.00 0.01 | -0.64 -0.67", "S10 | -3.16 0.03 -3.10 | -0.03 -0.03 0.00 | 0.00 0.02 | -0.64 -0.67"]}, "curves_in_HSE06": {"columns": "x | Q in u½Å | the cell's energy in eV above its own minimum, of v_S(0) | of v_S(-1). Brackets mark a point that the curve leaves out, as one charge's electrons are changing their state there or before it, and a dash one that wasn't obtained.", "points": ["-4.86 | -6.35 | 2.628 | –", "-3.67 | -4.80 | 1.421 | –", "-2.48 | -3.24 | 0.618 | –", "-1.24 | -1.62 | 0.148 | (0.197)", "0.00 | 0.00 | 0.000 | 0.091", "0.25 | 0.33 | 0.006 | 0.051", "0.50 | 0.65 | 0.023 | 0.023", "0.75 | 0.98 | 0.051 | 0.006", "1.00 | 1.31 | 0.089 | 0.000", "2.25 | 2.94 | 0.433 | 0.135", "3.65 | 4.77 | 1.096 | 0.588", "5.14 | 6.72 | 2.083 | 1.385", "6.76 | 8.84 | (3.426) | 2.579"]}, "host_crystal": {"primitive_cell_Å": ["3.1690 0.0000 0.0000", "-1.5845 2.7444 0.0000", "0.0000 0.0000 12.3240"], "supercell_matrix": [[4, 0, 0], [0, -1, -1], [3, 5, 0]], "nearest_image_Å": 12.7, "means_over_directions_in_r²SCAN": {"optical_permittivity": 11.87, "static_permittivity": 12.0, "mean_longitudinal_optical_phonon_meV": 49}, "masses_of_one_band_and_valley_in_HSE06": {"electron": {"density_of_states": 1.8, "harmonic_mean": 0.58}, "hole": {"density_of_states": 0.68, "harmonic_mean": 0.67}}}, "notes_on_the_results": {"notes_with_values_in_HSE06_unless_they_name_another_method": ["v_S(-1) has opposed moments, and may be a broken-symmetry stand-in for its true spin state."]}, "run_times": ["HSE06 relaxation and search for lower electronic states in our DFT code, 3 runs (119 atoms): 22 to 39 s each on one H200.", "HSE06 in our DFT code: both charges' relaxations, the points of both curves, and the searches for lower electronic states (119 atoms): 133 s on one H100.", "HSE06 relaxation of the perfect supercell, and band edges in the primitive cell, in our DFT code (120 atoms): 15 s on one H200.", "HSE06 electron–phonon couplings with the band edges in our DFT code (119 atoms): 71 s on one H100.", "DD-r²SCAN in our DFT code: both charges' relaxations, the points of both curves, and the searches for lower electronic states (119 atoms): 181 s on one H100.", "DD-r²SCAN relaxation of the perfect supercell, and band edges in the primitive cell, in our DFT code (120 atoms): 14 s on one H200.", "HISS in our DFT code: both charges' relaxations, the points of both curves, and the searches for lower electronic states (119 atoms): 206 s on one H100.", "HISS relaxation of the perfect supercell, and band edges in the primitive cell, in our DFT code (120 atoms): 27 s on one H200.", "r²SCAN in our DFT code: both charges' relaxations, the points of both curves, and the searches for lower electronic states (119 atoms): 702 s on 32 vCPUs (AMD EPYC).", "r²SCAN relaxation of the perfect supercell, and band edges in the primitive cell, in our DFT code (120 atoms): 13 s on 32 vCPUs (AMD EPYC)."]}